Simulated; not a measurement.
{"formula": "HgCdSe2", "space_group": "P-4m2", "property": "electronic permittivity and Born charges", "method": {"name": "HSE06 perturbation theory, with the ions held, on the structure from r²SCAN+rVV10", "program": "dft", "known_error": "In our tests of HSE06 on 19 crystals without moments, the electronic permittivity was typically 2% from the measured one, and at worst 35% too low."}, "notes": ["The indices and the reflectance, at normal incidence, hold well below the gap and above the vibrations, and the polarisability is by Clausius and Mossotti's relation. A single permittivity is a mean over directions, and the single index and the reflectance follow from the mean electronic permittivity. The principal indices are listed lowest first, and the birefringence is their spread.", "Tensors have x along a and y in the plane of a and b, and a Born tensor is that of the atom at its site's listed position, with a row for each direction of the field.", "The structure's stability wasn't tested in HSE06.", "The remaining notes are on the crystal's structure and ground state.", "With spin–orbit coupling a gap in r²SCAN+rVV10 is usually too narrow, so it needn't be nearer the real one than the gap without."], "caution": "Some of these results are doubtful; see the notes after them.", "structure": {"cell": {"a": 4.336, "c": 6.105}, "sites": [["Hg", "1a", 0, 0, 0], ["Cd", "1c", 0.5, 0.5, 0.5], ["Se", "2g", 0, 0.5, 0.2529]], "relaxed_in": "r²SCAN+rVV10", "starting_structure": "a calculated one from the Materials Project"}, "values": {"electronic_permittivity": 8.04, "refractive_index": 2.83, "principal_refractive_indices": [2.812, 2.846, 2.846], "birefringence": 0.034, "reflectance_below_the_gap": 0.229, "electronic_polarisability_Å3_per_formula_unit": 19.2, "electronic_permittivity_tensor": [[8.1, 0, 0], [0, 8.1, 0], [0, 0, 7.91]], "born_charges_e": [{"site": "Hg", "mean": 2.82, "tensor": [[2.9, 0, 0], [0, 2.9, 0], [0, 0, 2.66]]}, {"site": "Cd", "mean": 2.29, "tensor": [[2.22, 0, 0], [0, 2.22, 0], [0, 0, 2.43]]}, {"site": "Se", "mean": -2.56, "tensor": [[-2.36, 0, 0], [0, -2.76, 0], [0, 0, -2.55]]}]}, "ground_state": {"method": "r²SCAN+rVV10", "program": "dft", "energy_above_hull_meV_per_atom": 17, "magnetic_order": "none"}, "notes_on_the_results": {"notes": ["The field's first k-mesh was too coarse, so HSE06's response is from a finer one.", "Where the gap without exact exchange is narrow or closed, as it is here, HSE06's electronic permittivity can be far off.", "Spin–orbit coupling closes the gap in r²SCAN+rVV10, so these values, which leave it out, may be far off.", "The remaining notes are on the crystal's structure and ground state.", "In r²SCAN+rVV10, a gap as narrow as this crystal's is often half the real one, or less."]}, "run_times": {"this_property": ["HSE06 single point (4 atoms, 64 k-points): 8 s on 16 vCPUs (AMD EPYC).", "HSE06 DFPT permittivity and Born charges with their ground state (4 atoms, 64 k-points): 99 s on 16 vCPUs (AMD EPYC).", "HSE06 DFPT permittivity and Born charges with their ground state (4 atoms, 256 k-points, 600-point non-uniform k-mesh for the field's response in a reduced basis, 3×3×3 k-mesh for the exact exchange in that response): 4.3 min on 32 vCPUs (AMD EPYC).", "Together these used 2.8 vCPU-hours."]}}